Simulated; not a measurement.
{"material": "amorphous Y₀.₇Ta₀.₃O₁.₃₁N₀.₃₃ on monolayer MoS₂", "family": "amorphous insulators on monolayer channels", "design": {"channel": "MoS2", "host": "Y", "guest": "Ta", "share": 0.3, "nitrogen": 0.2}, "what": "one periodic stack of amorphous Y₀.₇Ta₀.₃O₁.₃₁N₀.₃₃ and monolayer MoS₂, with two interfaces", "formula": "Mo12Ta12Y28H8N14O55S24", "method": "A stack is periodic, with one perfect trigonal prismatic sheet of 12 formula units between the two faces of a film of the insulator. The film was melted and quenched alone by the learned potential PET-MAD, with every mass set to 25 u, and four hydrogens on each face, which extra anions balance (two H₂O in an oxide). Restraints kept it within 21 Å, the anions apart, and each hydrogen on an anion near its face. That potential, with D3's dispersion, laid the sheet on the film and set the stack's height. Then r²SCAN+rVV10 relaxed its atoms for up to about eight steps at Γ, and r²SCAN at one other k-point lined up the sheet and the film's middle by the potentials at their atoms. The insulator's edges are medians over 6 cells of the glass alone, which PET-MAD quenched and r²SCAN relaxed. They are from PBE0 with 1/ε∞ of exact exchange, in one snapshot of PET-MAD's zero-point and 300 K vibrations. The sheet is cut from the 2H crystal, as r²SCAN+rVV10 relaxes that. Its edges are the free sheet's in HSE06, each moved as spin–orbit coupling moves r²SCAN's. The code is our DFT code, but for the crystal, the spin–orbit shifts and the glass's ε∞, which are VASP's.", "check_against_measurements": {"summary": "This method failed its check, against 20 barriers for holes by photoemission on MoS₂ and WS₂ of one or more layers. A change of insulator was 1.31 eV off (root mean square), where 0.5 was allowed and predicting no change gives 1.28. The values were 1.0 eV off, and the worst, one each of TiO₂ and ZnO, 2.5 eV. Three changes of channel on silica were 0.95 eV off, against 0.57. Six conduction edges by internal photoemission were from 0.4 eV too low to 1.4 eV too high. These figures are from before hydrogen was tethered to the anions in the melt. The channel's gap, which the barrier for electrons subtracts, is unchecked, as are the density, the permittivity and the bonds.", "properties": {}}, "caveats": ["The barriers rest on the dipoles of the film's faces, which the potential and the assumed amount of hydrogen set, and the standard errors leave that out. The potential feels no long-range field, and nothing keeps a film unpolarised. So a stack's barriers are for the film's middle, between faces whose own can differ by 2 eV. An insulator that is grown on a sheet may meet it quite differently, and its screening of the sheet's gap isn't included.", "A stack has a gap if r²SCAN gives it over 0.3 eV at its one k-point. The others are averaged in, and the mean is unsound if they are the majority.", "By our own rule, a cell is partly crystallised if its cations' strongest Bragg peak is over half a perfect crystal's. Glassy ones have 0.15 to 0.4 of it, and some lie between.", "The hybrid's gaps of these glasses can miss those of real films by about 2 eV either way. Silica's is 9.9 eV against a measured 8.9 (Afanas'ev and Stesmans, 2000).", "The quick quench leaves defects in some films, such as molecules of water, or silicon with under four anions."], "this_stack": {"electron_barrier_ev": 2.726, "hole_barrier_ev": 0.097, "r2scan_gap_at_one_k_point_ev": 1.483}, "mean_of_all_stacks": {"electron_barrier_ev": 3.009, "hole_barrier_ev": -0.177, "percent_with_a_gap": 86.667}, "partly_crystallised": false, "strongest_bragg_peak_of_the_cations": 0.383, "closest_pair_across_without_hydrogen": {"atoms": "S–O", "angstrom": 2.86}, "hydrogens_on_no_anion": 0, "oxygens_with_two_or_more_hydrogens": 0, "quench_ps": 14.4, "structure_from_learned_potential": {"lattice_angstrom": [[11.0, 0.0, 0.0], [-5.5, 9.526, 0.0], [0.0, 0.0, 24.122]], "sites_fractional": [["Mo", 0.1389, 0.6436, 0.0533], ["S", 0.8091, 0.3138, 0.9891], ["S", 0.804, 0.3105, 0.1183], ["Mo", 0.3069, 0.9788, 0.0512], ["S", 0.9718, 0.6437, 0.99], ["S", 0.9737, 0.6442, 0.1183], ["Mo", 0.141, 0.1451, 0.0558], ["S", 0.8091, 0.8127, 0.99], ["S", 0.8069, 0.811, 0.1191], ["Mo", 0.3052, 0.4776, 0.0537], ["S", 0.9737, 0.1432, 0.9925], ["S", 0.9717, 0.1442, 0.1202], ["Mo", 0.4725, 0.8122, 0.0514], ["S", 0.1386, 0.4757, 0.9894], ["S", 0.1408, 0.4801, 0.1185], ["Mo", 0.4735, 0.3134, 0.0526], ["S", 0.1374, 0.98, 0.9891], ["S", 0.1436, 0.9769, 0.1179], ["Mo", 0.6414, 0.6453, 0.0536], ["S", 0.3034, 0.3094, 0.9903], ["S", 0.3092, 0.314, 0.1187], ["Mo", 0.8057, 0.9766, 0.0548], ["S", 0.4732, 0.6438, 0.9892], ["S", 0.4733, 0.6475, 0.117], ["Mo", 0.64, 0.1465, 0.0519], ["S", 0.303, 0.8095, 0.9873], ["S", 0.308, 0.8135, 0.1158], ["Mo", 0.8062, 0.478, 0.0539], ["S", 0.4738, 0.1472, 0.9871], ["S", 0.4725, 0.1468, 0.1157], ["Mo", 0.9736, 0.8107, 0.0542], ["S", 0.6414, 0.48, 0.9887], ["S", 0.6391, 0.4779, 0.1179], ["Mo", 0.9731, 0.3125, 0.055], ["S", 0.6426, 0.9793, 0.9879], ["S", 0.6355, 0.9787, 0.116], ["Y", 0.7569, 0.7715, 0.7872], ["O", 0.1043, 0.6097, 0.5042], ["Y", 0.1703, 0.1804, 0.7285], ["Y", 0.3674, 0.5609, 0.6515], ["Ta", 0.5919, 0.0101, 0.2715], ["O", 0.0038, 0.6356, 0.6845], ["N", 0.363, 0.4567, 0.8732], ["O", 0.674, 0.736, 0.8783], ["Y", 0.0668, 0.5939, 0.6002], ["Y", 0.3786, 0.4751, 0.4064], ["N", 0.0477, 0.7902, 0.8673], ["Y", 0.2582, 0.0014, 0.2426], ["O", 0.8533, 0.3148, 0.7395], ["O", 0.7059, 0.5624, 0.7568], ["O", 0.7151, 0.9431, 0.7495], ["O", 0.3159, 0.691, 0.5943], ["O", 0.4392, 0.1997, 0.7548], ["O", 0.6366, 0.3473, 0.6558], ["N", 0.2118, 0.7696, 0.7737], ["Y", 0.7899, 0.6622, 0.3668], ["O", 0.0648, 0.5703, 0.3399], ["Y", 0.6336, 0.1901, 0.7105], ["O", 0.1964, 0.19, 0.8315], ["Y", 0.4941, 0.4294, 0.7803], ["O", 0.624, 0.7167, 0.37], ["O", 0.8811, 0.8231, 0.526], ["Y", 0.4071, 0.0606, 0.4946], ["Y", 0.851, 0.1553, 0.7907], ["O", 0.4804, 0.061, 0.2323], ["O", 0.769, 0.3029, 0.4778], ["Y", 0.1681, 0.0239, 0.4008], ["N", 0.9761, 0.2555, 0.8741], ["Y", 0.08, 0.5161, 0.7356], ["O", 0.4821, 0.9181, 0.5176], ["O", 0.829, 0.5556, 0.5807], ["O", 0.7007, 0.959, 0.2302], ["O", 0.7946, 0.5776, 0.4578], ["N", 0.5481, 0.3613, 0.5136], ["O", 0.2237, 0.2863, 0.5835], ["O", 0.2454, 0.2495, 0.4224], ["N", 0.4894, 0.8747, 0.3306], ["O", 0.3084, 0.6362, 0.7193], ["Ta", 0.4725, 0.1461, 0.8248], ["Y", 0.3449, 0.6897, 0.506], ["O", 0.8587, 0.9939, 0.5971], ["Y", 0.4827, 0.9308, 0.6098], ["Y", 0.9987, 0.3835, 0.4833], ["Ta", 0.1554, 0.3685, 0.8483], ["O", 0.3714, 0.695, 0.4138], ["O", 0.589, 0.7368, 0.4907], ["O", 0.5346, 0.3219, 0.8542], ["Ta", 0.2124, 0.7569, 0.8474], ["Y", 0.7839, 0.9506, 0.5065], ["N", 0.997, 0.175, 0.508], ["Ta", 0.5599, 0.8308, 0.3943], ["N", 0.518, 0.6581, 0.7879], ["Y", 0.0183, 0.7527, 0.4836], ["N", 0.7258, 0.1573, 0.316], ["N", 0.1941, 0.7694, 0.2519], ["O", 0.3597, 0.3713, 0.7009], ["Ta", 0.1007, 0.9828, 0.8362], ["O", 0.2367, 0.8779, 0.4375], ["Y", 0.9991, 0.2425, 0.6141], ["O", 0.9504, 0.2892, 0.3953], ["O", 0.2536, 0.451, 0.485], ["N", 0.4214, 0.807, 0.8594], ["O", 0.1142, 0.9627, 0.761], ["O", 0.7066, 0.0941, 0.6429], ["O", 0.5719, 0.8107, 0.6566], ["O", 0.1305, 0.8239, 0.5963], ["N", 0.6107, 0.1025, 0.8042], ["Y", 0.7724, 0.5802, 0.6696], ["O", 0.1656, 0.5541, 0.8467], ["Y", 0.6731, 0.6068, 0.5364], ["O", 0.1084, 0.3337, 0.7737], ["Ta", 0.6422, 0.3836, 0.4448], ["Y", 0.7107, 0.318, 0.5701], ["O", 0.2535, 0.9804, 0.3303], ["Y", 0.9276, 0.0647, 0.2504], ["Ta", 0.4893, 0.666, 0.8632], ["O", 0.4823, 0.1294, 0.5817], ["N", 0.1949, 0.0621, 0.5063], ["Y", 0.4617, 0.8292, 0.754], ["Ta", 0.0575, 0.3987, 0.3321], ["O", 0.547, 0.1732, 0.4195], ["Y", 0.1874, 0.8731, 0.6927], ["O", 0.1126, 0.0703, 0.2375], ["O", 0.5641, 0.4554, 0.3924], ["O", 0.2999, 0.9873, 0.8545], ["Ta", 0.1896, 0.2391, 0.5027], ["Y", 0.2532, 0.7858, 0.3513], ["Ta", 0.735, 0.2102, 0.3896], ["O", 0.9677, 0.831, 0.4066], ["O", 0.9302, 0.3656, 0.5706], ["O", 0.7703, 0.3928, 0.3757], ["Y", 0.4174, 0.2854, 0.6219], ["O", 0.241, 0.4461, 0.339], ["O", 0.8238, 0.8089, 0.6864], ["O", 0.5543, 0.5374, 0.6145], ["O", 0.2102, 0.079, 0.6569], ["N", 0.8479, 0.8162, 0.2883], ["O", 0.9256, 0.9664, 0.8322], ["O", 0.1186, 0.4455, 0.6538], ["Ta", 0.7668, 0.9435, 0.6704], ["O", 0.955, 0.1165, 0.6964], ["Y", 0.0651, 0.9741, 0.5842], ["O", 0.4186, 0.9599, 0.6921], ["O", 0.703, 0.01, 0.4247], ["O", 0.9987, 0.2893, 0.2697], ["H", 0.2389, 0.7332, 0.2245], ["H", 0.0913, 0.6924, 0.2522], ["H", 0.917, 0.8107, 0.2614], ["H", 0.7562, 0.7753, 0.2662], ["H", 0.4926, 0.9074, 0.871], ["H", 0.9189, 0.2241, 0.9107], ["H", 0.9578, 0.7242, 0.8884], ["H", 0.3971, 0.395, 0.8912]]}, "structure_after_r2scan": {"lattice_angstrom": [[11.0, 0.0, 0.0], [-5.5, 9.526, 0.0], [0.0, 0.0, 24.122]], "sites_fractional": [["Mo", 0.1178, 0.6237, 0.053], ["S", 0.7866, 0.2915, 0.9892], ["S", 0.7827, 0.2899, 0.119], ["Mo", 0.285, 0.9583, 0.0513], ["S", 0.9501, 0.6234, 0.9892], ["S", 0.9523, 0.6236, 0.1187], ["Mo", 0.1193, 0.124, 0.0553], ["S", 0.7875, 0.7932, 0.9901], ["S", 0.7853, 0.7898, 0.1197], ["Mo", 0.2846, 0.4575, 0.0534], ["S", 0.9509, 0.1221, 0.9917], ["S", 0.9519, 0.1233, 0.1206], ["Mo", 0.4519, 0.7922, 0.052], ["S", 0.1167, 0.455, 0.989], ["S", 0.1196, 0.4592, 0.1187], ["Mo", 0.4515, 0.2923, 0.0525], ["S", 0.1168, 0.9598, 0.9883], ["S", 0.1215, 0.9562, 0.1181], ["Mo", 0.6197, 0.6253, 0.0536], ["S", 0.282, 0.289, 0.9891], ["S", 0.2868, 0.2926, 0.1188], ["Mo", 0.7839, 0.9564, 0.0554], ["S", 0.4528, 0.6248, 0.9888], ["S", 0.4517, 0.6261, 0.1176], ["Mo", 0.6183, 0.1245, 0.053], ["S", 0.2827, 0.7897, 0.987], ["S", 0.2859, 0.7925, 0.116], ["Mo", 0.7844, 0.4571, 0.0539], ["S", 0.4534, 0.1264, 0.9872], ["S", 0.4504, 0.1252, 0.1165], ["Mo", 0.9526, 0.7912, 0.0541], ["S", 0.6196, 0.4595, 0.9883], ["S", 0.6174, 0.4573, 0.1182], ["Mo", 0.9512, 0.2908, 0.0551], ["S", 0.6214, 0.9589, 0.9882], ["S", 0.6143, 0.957, 0.118], ["Y", 0.7611, 0.7779, 0.7918], ["O", 0.0968, 0.6105, 0.5038], ["Y", 0.1774, 0.1873, 0.7284], ["Y", 0.3699, 0.5722, 0.6474], ["Ta", 0.6182, 0.018, 0.2756], ["O", 0.0147, 0.6493, 0.6828], ["N", 0.3608, 0.4557, 0.8718], ["O", 0.6666, 0.7299, 0.8816], ["Y", 0.0751, 0.6025, 0.5995], ["Y", 0.3597, 0.4679, 0.4054], ["N", 0.0554, 0.7889, 0.8693], ["Y", 0.284, 0.9991, 0.2475], ["O", 0.8564, 0.3337, 0.734], ["O", 0.7129, 0.575, 0.7563], ["O", 0.7238, 0.9478, 0.7537], ["O", 0.3201, 0.7073, 0.5891], ["O", 0.4279, 0.2029, 0.7535], ["O", 0.64, 0.3696, 0.6554], ["N", 0.2143, 0.7753, 0.7745], ["Y", 0.8239, 0.6663, 0.3673], ["O", 0.0481, 0.5707, 0.3307], ["Y", 0.6284, 0.2025, 0.7067], ["O", 0.1894, 0.1912, 0.8319], ["Y", 0.4993, 0.4412, 0.7766], ["O", 0.6802, 0.7504, 0.3659], ["O", 0.8726, 0.8371, 0.5265], ["Y", 0.4268, 0.0799, 0.5018], ["Y", 0.8528, 0.1742, 0.7838], ["O", 0.4992, 0.0487, 0.2312], ["O", 0.7614, 0.3037, 0.4798], ["Y", 0.1979, 0.0201, 0.4077], ["N", 0.9698, 0.2548, 0.8703], ["Y", 0.0914, 0.5297, 0.7349], ["O", 0.5214, 0.9439, 0.5221], ["O", 0.8318, 0.5737, 0.5781], ["O", 0.7372, 0.9733, 0.2379], ["O", 0.7913, 0.5846, 0.4601], ["N", 0.5446, 0.3644, 0.5148], ["O", 0.216, 0.2852, 0.5829], ["O", 0.2318, 0.2399, 0.42], ["N", 0.5132, 0.8806, 0.3321], ["O", 0.3167, 0.6509, 0.7167], ["Ta", 0.4721, 0.1535, 0.8225], ["Y", 0.3345, 0.7266, 0.4974], ["O", 0.862, 0.0076, 0.6005], ["Y", 0.4934, 0.9371, 0.6129], ["Y", 0.9935, 0.3859, 0.484], ["Ta", 0.1555, 0.3625, 0.8463], ["O", 0.3863, 0.6936, 0.4104], ["O", 0.6015, 0.7593, 0.4771], ["O", 0.5398, 0.3317, 0.8504], ["Ta", 0.2154, 0.7542, 0.8478], ["Y", 0.7735, 0.9699, 0.5111], ["N", 0.9917, 0.1782, 0.509], ["Ta", 0.5881, 0.8309, 0.3975], ["N", 0.5209, 0.6646, 0.7884], ["Y", 0.0127, 0.7558, 0.4937], ["N", 0.7332, 0.1852, 0.3166], ["N", 0.2249, 0.7669, 0.2487], ["O", 0.3627, 0.3821, 0.6984], ["Ta", 0.1068, 0.9823, 0.8378], ["O", 0.2716, 0.8784, 0.4535], ["Y", 0.9985, 0.252, 0.6167], ["O", 0.9474, 0.3003, 0.3961], ["O", 0.2445, 0.4506, 0.4833], ["N", 0.4255, 0.8135, 0.8613], ["O", 0.1092, 0.9651, 0.7616], ["O", 0.7103, 0.0979, 0.6504], ["O", 0.5789, 0.8158, 0.6585], ["O", 0.1187, 0.8268, 0.5892], ["N", 0.6104, 0.1138, 0.7983], ["Y", 0.7887, 0.5976, 0.6702], ["O", 0.173, 0.5569, 0.8474], ["Y", 0.6723, 0.6211, 0.5337], ["O", 0.115, 0.3444, 0.771], ["Ta", 0.636, 0.3924, 0.4442], ["Y", 0.7159, 0.3386, 0.5703], ["O", 0.2685, 0.9652, 0.3347], ["Y", 0.9654, 0.0654, 0.2508], ["Ta", 0.485, 0.6655, 0.8634], ["O", 0.4945, 0.1416, 0.5888], ["N", 0.2059, 0.074, 0.5077], ["Y", 0.4685, 0.839, 0.7549], ["Ta", 0.0395, 0.3974, 0.3291], ["O", 0.5395, 0.1816, 0.4196], ["Y", 0.1899, 0.8818, 0.6931], ["O", 0.154, 0.0828, 0.2297], ["O", 0.5536, 0.4615, 0.3946], ["O", 0.3039, 0.9947, 0.8554], ["Ta", 0.1835, 0.2418, 0.5011], ["Y", 0.2702, 0.7692, 0.3471], ["Ta", 0.7282, 0.213, 0.3916], ["O", 0.0011, 0.827, 0.4099], ["O", 0.9292, 0.3741, 0.5725], ["O", 0.7703, 0.4058, 0.3803], ["Y", 0.4194, 0.2993, 0.6184], ["O", 0.2261, 0.4623, 0.3401], ["O", 0.837, 0.8204, 0.6864], ["O", 0.5438, 0.5453, 0.608], ["O", 0.21, 0.0831, 0.6568], ["N", 0.8932, 0.8209, 0.2867], ["O", 0.9284, 0.951, 0.8439], ["O", 0.1259, 0.4587, 0.6521], ["Ta", 0.7735, 0.9507, 0.6738], ["O", 0.9589, 0.1271, 0.7001], ["Y", 0.0649, 0.9884, 0.5845], ["O", 0.4183, 0.9654, 0.6928], ["O", 0.7131, 0.0239, 0.4239], ["O", 0.0075, 0.279, 0.2694], ["H", 0.2856, 0.7461, 0.2232], ["H", 0.1258, 0.6855, 0.2441], ["H", 0.9473, 0.7989, 0.2578], ["H", 0.7956, 0.7836, 0.2697], ["H", 0.4948, 0.9122, 0.8749], ["H", 0.911, 0.2043, 0.904], ["H", 0.9595, 0.7195, 0.885], ["H", 0.4, 0.3963, 0.8877]]}, "definitions": "The barrier for holes is the channel's valence edge less the insulator's, and that for electrons is the insulator's conduction edge less the channel's. By our own rule, the glass's valence edge passes over one filled level for every 20 anions, which in oxides usually puts it 0.2 to 0.7 eV under the highest, and with nitrogen can put it further. Its conduction edge passes over up to as many empty levels that are spread over fewer than ten atoms.", "run_times": ["r²SCAN and HSE06 on the channel in our DFT code, 2 runs (3 to 12 atoms): 8 to 30 s each on 16 vCPUs (AMD EPYC, Intel Xeon).", "melt, quench and vibrations of the glass with PET-MAD, 6 runs (95 atoms): 1,697 to 2,143 s each on 4 vCPUs (AMD EPYC).", "r²SCAN relaxation of the glass in our DFT code, 6 runs (95 atoms): 144 to 539 s each on 16 vCPUs (AMD EPYC, Intel Xeon).", "levels of the glass in our DFT code, once with HSE06 and twice with dielectric-dependent PBE0, 6 runs (95 atoms): 181 to 455 s each on 16 vCPUs (AMD EPYC, Intel Xeon).", "melt and quench of the film with PET-MAD, 16 runs (117 atoms): 1,217 to 2,464 s each on 4 vCPUs (AMD EPYC).", "relaxation of the sheet on the film with PET-MAD and D3, 16 runs (153 atoms): 369 to 781 s each on 4 vCPUs (AMD EPYC).", "r²SCAN+rVV10 relaxation of the stack in our DFT code, 15 runs (153 atoms): 61 to 150 s each on 16 vCPUs (AMD EPYC, Intel Xeon).", "r²SCAN+rVV10 relaxation of the stack in our DFT code, with no result as it stopped with an error, 2 runs: 111 to 113 s each on 16 vCPUs (AMD EPYC)."]}